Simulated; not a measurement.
{"formula": "Ta3N5", "space_group": "Cmcm", "property": "a dopant's or impurity's charge states, levels and formation energy", "of": {"defect": "interstitial Cr"}, "series": ["Guests between the atoms in Ta3N5 (Cmcm)", "Cr between the atoms in different crystals"], "results": {"r²SCAN": {"method": {"name": "r²SCAN supercell at one k-point, searched from several starting structures in PBEsol, with more supplied afterwards, corrected for its size, and set against HSE06's band edges, with the energies of the states that are stable or nearly so from a larger supercell of 160 atoms", "program": "VASP 6.6.1 for the supercells and the alignment of the band edges, and our DFT code for the host's permittivities, gap in HSE06 and competing phases, with our own scripts for the search, the relaxations and the size correction", "known_error": "As it's run here, against 10 measured levels of interstitials (all in Si or Ge), this method was 0.08 eV off on average, or 7% of the gap (18% at worst), where guessing mid-gap is 27% off. Any that it didn't find in the gap (2) count as at its edge. That passed our mark. The tests of the method as it's run here weren't blind: the calculation, and our rules for which values count, were refined after results on those cases had been seen, though nothing was fitted to them. Formation energies were checked only for 8 interstitial 3d metals in Si, and were 0.43 eV (16%) from measured ones on average, and mostly too low.", "formation_energies": "They are VASP's, all lowered by 0.05 eV, which is our DFT code's difference from it on single points at a charge of +2, each with its own elements. That is because VASP's PAW files here are lighter. At a charge of +6 the shifted energy still lies about 0.12 eV above our DFT code's."}, "values": {"host_band_gap_in_HSE06_eV": 2.27, "stable_charges": [6, 5, 3, 2, 1, 0], "further_charges_may_be_stable": true, "transition_levels": [{"charges": "+6/+5", "above_valence_band_eV": 0.21, "below_conduction_band_eV": 2.06}, {"charges": "+5/+3", "above_valence_band_eV": 0.47, "below_conduction_band_eV": 1.8}, {"charges": "+3/+2", "above_valence_band_eV": 1.11, "below_conduction_band_eV": 1.16}, {"charges": "+2/+1", "above_valence_band_eV": 2.08, "below_conduction_band_eV": 0.19}, {"charges": "+1/0", "above_valence_band_eV": null, "below_conduction_band_eV": null}], "formation_energy_with_fermi_level_at_valence_band_top_eV": {"+6": -4.71, "+5": -4.51, "+4": -4.0, "+3": -3.56, "+2": -2.45, "+1": -0.37, "0": null, "-2": 7.15}, "formation_energy_with_fermi_level_in_mid_gap_eV": -0.18, "growth_for_these_energies": {"chemical_potentials_from_elements_at_0_K_eV": {"Cr": -0.77}, "in_equilibrium_with": ["solid CrN from the Materials Project", "solid Ta₃N₄ (structure from our own calculations)"]}, "unpaired_electrons": {"+6": 0, "+5": 1, "+3": 3, "+2": 4, "+1": 3}, "capture_of_a_carrier": {"charge_before": 3, "captures": "electron", "zero_phonon_line_eV": 1.16, "relaxation_energy_eV": 0.82, "classical_barrier_to_nonradiative_capture_eV": 0.04, "emission_peak_if_radiative_eV": null, "emission_width_at_300_K_eV": null}}, "bader_charges": {"method": "Bader's partition of r²SCAN's density in our DFT code, on VASP's structures and spins, in units of e. They are usually much smaller than formal charges.", "by_the_cell's_charge": {"+6": {"guest": 1.8, "nearest_neighbours": [{"element": "N", "count": 4, "mean_charge": -1.4, "in_the_perfect_crystal": -1.61}]}, "+5": {"guest": 1.88, "nearest_neighbours": [{"element": "N", "count": 5, "mean_charge": -1.46, "in_the_perfect_crystal": -1.62}]}, "+3": {"guest": 1.58, "nearest_neighbours": [{"element": "N", "count": 5, "mean_charge": -1.6, "in_the_perfect_crystal": -1.58}]}, "+2": {"guest": 1.36, "nearest_neighbours": [{"element": "N", "count": 4, "mean_charge": -1.63, "in_the_perfect_crystal": -1.56}]}, "+1": {"guest": 1.18, "nearest_neighbours": [{"element": "N", "count": 4, "mean_charge": -1.66, "in_the_perfect_crystal": -1.61}]}}}, "second_code": {"method": "Our DFT code repeated the stable states in r²SCAN as single points on VASP's structures and spins, with its own PAW files and its own energies of the elements. It then searched each for a lower electronic state, with the spin free and the atoms held. The structures, the band edges, any change in a larger supercell and any hydrogen-like estimate are taken from the first calculation, so those aren't checked.", "levels_above_valence_band": {"(+6/+5)": {"VASP_eV": 0.21, "dft_eV": 0.31, "difference_as_percent_of_the_gap": 4.6}, "(+5/+3)": {"VASP_eV": 0.47, "dft_eV": 0.47, "difference_as_percent_of_the_gap": -0.2}, "(+3/+2)": {"VASP_eV": 1.11, "dft_eV": 1.14, "difference_as_percent_of_the_gap": 1.2}, "(+2/+1)": {"VASP_eV": 2.08, "dft_eV": 2.09, "difference_as_percent_of_the_gap": 0.3}}, "formation_energy_from_the_elements_in_mid_gap": {"VASP_eV": -0.89, "dft_eV": -0.94, "difference_as_percent": -6.1}, "search_by_charge": {"+6": "It found no state more than 0.05 eV lower.", "+5": "It found no state more than 0.05 eV lower.", "+3": "It found no state more than 0.05 eV lower.", "+2": "It found no state more than 0.05 eV lower.", "+1": "It found no state more than 0.05 eV lower."}}, "g0w0": {"method": "Our DFT code ran G₀W₀ from r²SCAN, without spin–orbit coupling, on the host's own cell, with a k-mesh of 4×4×2, and on the defect's closed shells, with the supercell's 80 sites and one k-point. A closed shell's quasiparticle gives the level with the atoms held, and our own code corrects that for the cell's size, taking its charge as a point. VASP's energy of the relaxation that follows is added where an electron leaves, and subtracted where one arrives. A level that takes several electrons at once is the mean of its steps. These levels weren't converged in the cell's size or checked against measurements, and a d or f level can depend strongly on the functional from which G₀W₀ starts.", "host's_gap_eV": 2.08, "levels": {"(+6/+5)": {"r²SCAN's_level_as_percent_of_HSE06's_gap": 9, "G₀W₀'s_level_above_its_valence_band_eV": 0.1, "as_percent_of_its_gap": 5, "steps": [{"from_charge": 6, "to_charge": 5, "G₀W₀'s_level_with_the_atoms_held_eV": 0.81, "r²SCAN's_relaxation_energy_eV": 0.97, "change_in_a_larger_supercell_eV": 0.26, "doubt": "The guest has a host atom's site at a charge of +5 but not at +6, so this relaxation energy includes that rearrangement."}]}}}}, "HSE06": {"method": {"name": "HSE06 supercell at one k-point, with the atoms relaxed from where r²SCAN left them after a search in PBEsol, and from the structures that were supplied afterwards, and corrected for its size, with r²SCAN's changes of energy in a larger supercell of 160 atoms", "program": "Our DFT code, after the semilocal runs in VASP 6.6.1, with our own scripts for the search, the relaxations and the size correction", "known_error": "As it's run here, against 9 measured levels of interstitials (all in Si or Ge), this method was 0.13 eV off on average, or 12% of the gap (28% at worst), where guessing mid-gap is 26% off. Any that it didn't find in the gap (2) count as at its edge. That missed our pass mark, since it lacked over a fifth of the levels. It gave no value for 1 more. The tests of the method as it's run here weren't blind: the calculation, and our rules for which values count, were refined after results on those cases had been seen, though nothing was fitted to them."}, "values": {"host_band_gap_eV": 2.27, "stable_charges": [6, 5, 3, 2, 1, 0], "further_charges_may_be_stable": true, "transition_levels": [{"charges": "+6/+5", "above_valence_band_eV": 0.08, "below_conduction_band_eV": 2.19}, {"charges": "+5/+3", "above_valence_band_eV": 0.15, "below_conduction_band_eV": 2.12}, {"charges": "+3/+2", "above_valence_band_eV": 0.86, "below_conduction_band_eV": 1.41}, {"charges": "+2/+1", "above_valence_band_eV": 2.26, "below_conduction_band_eV": 0.01}, {"charges": "+1/0", "above_valence_band_eV": null, "below_conduction_band_eV": null}], "capture_of_a_carrier": {"charge_before": 3, "captures": "electron", "zero_phonon_line_eV": 1.41, "relaxation_energy_eV": 0.95, "mean_phonon_energy_meV": 52, "huang_rhys_factor": 18.2, "classical_barrier_to_nonradiative_capture_eV": 0.06, "emission_peak_if_radiative_eV": null, "emission_width_at_300_K_eV": null}}}, "DD-RSH-CAM": {"method": {"name": "DD-RSH-CAM supercell at one k-point, with the atoms relaxed from where r²SCAN left them after a search in PBEsol, and from the structures that were supplied afterwards, and corrected for its size, with r²SCAN's changes of energy in a larger supercell of 160 atoms", "program": "Our DFT code, after the semilocal runs in VASP 6.6.1, with our own scripts for the search, the relaxations and the size correction", "known_error": "As it's run here, against 9 measured levels of interstitials (all in Si or Ge), this method was 0.23 eV off on average, or 20% of the gap (54% at worst), and mostly too high, where guessing mid-gap is 26% off. Any that it didn't find in the gap (2) count as at its edge. That missed our pass mark, since it lacked over a fifth of the levels. It gave no value for 1 more. The tests of the method as it's run here weren't blind: the calculation, and our rules for which values count, were refined after results on those cases had been seen, though nothing was fitted to them."}, "values": {"host_band_gap_eV": 2.31, "stable_charges": null, "transition_levels": [{"charges": "+3/+2", "above_valence_band_eV": 0.75, "below_conduction_band_eV": 1.56}, {"charges": "+2/+1", "above_valence_band_eV": null, "below_conduction_band_eV": null}, {"charges": "+1/0", "above_valence_band_eV": null, "below_conduction_band_eV": null}], "capture_of_a_carrier": {"charge_before": 3, "captures": "electron", "zero_phonon_line_eV": 1.56, "relaxation_energy_eV": 1.02, "mean_phonon_energy_meV": 55, "huang_rhys_factor": 18.7, "classical_barrier_to_nonradiative_capture_eV": 0.07, "emission_peak_if_radiative_eV": null, "emission_width_at_300_K_eV": null}}}}, "formation_energy_from_the_elements_in_mid_gap": {"about": "The guest comes from its element at 0 K, and any atom that it replaces returns to its own, so no compound limits their chemical potentials. The Fermi level is in the middle of HSE06's gap, and each method has its own lowest charge there. The elements have r²SCAN's structures and magnetic orders in each method, but for weak moments and moves worth under 0.05 eV, and any change that r²SCAN found in a larger supercell is added in each, unless the notes on HSE06 say otherwise. Unless it's noted otherwise, the r²SCAN and rev-vdW-DF2 values are VASP's, shifted by our DFT code's difference from it on single points in r²SCAN. The HSE06 value comes from the same code and supercells as its levels, with no dispersion forces. The rev-vdW-DF2 value comes from single points in VASP on r²SCAN's structures and spins, at each charge within 0.5 eV of the lowest in r²SCAN. HSE06's and rev-vdW-DF2's formation energies haven't been checked against measurements. The charge in mid-gap is +2 in r²SCAN, +2 in HSE06, +3 in rev-vdW-DF2. HSE06's value rests on elemental Cr, and a hybrid is poorly suited to a magnetic metal.", "r²SCAN": {"program": "VASP, shifted towards our DFT code", "charge": 2, "energy_eV": -0.94}, "HSE06": {"program": "our DFT code", "charge": 2, "energy_eV": -1.45, "by_charge_with_fermi_level_at_valence_band_top_eV": {"+6": -4.97, "+5": -4.88, "+3": -4.59, "+2": -3.72, "+1": -1.46}}, "rev-vdW-DF2": {"program": "VASP, shifted towards our DFT code", "charge": 3, "energy_eV": -0.45}, "agreement": {"on_the_sign": "they agree", "spread_eV": 1.0, "spread_as_percent_of_the_mean_size": 106}}, "explaining_quantities": {"about": "These are for the first supercell, and the charges that came out stable, except those whose energy is only an estimate. Each functional relaxes from the last one's structure, and stops once it's predicted to gain under 8 meV more (16 in r²SCAN, after its first step), so distances may be a few hundredths of an Å off its own minimum, or still the last one's. One k-point can split bonds that should be equal, by as much as 6% for a soft centre in a narrow gap, and so a splitting of that size doesn't show a real distortion. A guest's move off its site may be false too. Orbitals are Kohn–Sham ones at the supercell's one k-point, which misses the band edges, and count from that functional's own valence-band top with no correction for the cell's charge, so they aren't transition levels. The nearest atoms needn't all be bonded.", "host_band_edges_on_r²SCAN's_structure_with_the_mean_potentials_aligned": {"r²SCAN": {"valence_band_top_eV": 0.0, "conduction_band_bottom_eV": 1.58}, "HSE06": {"valence_band_top_eV": -0.42, "conduction_band_bottom_eV": 1.85}}, "host_static_permittivity_in_r²SCAN_principal_values": [33.6, 38.1, 57.0], "r²SCAN": {"moments_and_shares": "within VASP's atomic spheres", "by_charge": {"+6": {"nearest_atoms_Å": {"N": [1.7, 1.71, 1.76, 1.8]}, "largest_move_of_a_host_atom_Å": 0.44, "the_cell's_moment_μB": 0, "highest_filled_orbital": {"eV": -0.38, "percent_on_the_guest": 1}, "lowest_empty_orbital": {"eV": 0.78, "percent_on_the_guest": 62}}, "+5": {"nearest_atoms_Å": {"N": [1.72, 1.83, 2.03, 2.05, 2.09]}, "largest_move_of_a_host_atom_Å": 2.85, "the_cell's_moment_μB": 1, "moment_on_the_guest_μB": 1.18, "highest_filled_orbital": {"eV": -0.15}, "lowest_empty_orbital": {"eV": 0.93, "percent_on_the_guest": 58}}, "+3": {"nearest_atoms_Å": {"N": [2.04, 2.05, 2.07, 2.26, 2.27]}, "largest_move_of_a_host_atom_Å": 0.39, "the_cell's_moment_μB": 3, "moment_on_the_guest_μB": 2.6, "highest_filled_orbital": {"eV": -0.12, "percent_on_the_guest": 40}, "lowest_empty_orbital": {"eV": 1.45, "percent_on_the_guest": 55}}, "+2": {"nearest_atoms_Å": {"N": [2.14, 2.14, 2.17, 2.17]}, "largest_move_of_a_host_atom_Å": 0.29, "the_cell's_moment_μB": 4, "moment_on_the_guest_μB": 3.16, "highest_filled_orbital": {"eV": 0.4, "percent_on_the_guest": 65}, "lowest_empty_orbital": {"eV": 2.03, "percent_on_the_guest": 6}}, "+1": {"nearest_atoms_Å": {"N": [2.06, 2.06, 2.12, 2.19]}, "largest_move_of_a_host_atom_Å": 0.37, "the_cell's_moment_μB": 3, "moment_on_the_guest_μB": 2.7, "highest_filled_orbital": {"eV": 1.31, "percent_on_the_guest": 30}, "lowest_empty_orbital": {"eV": 2.04, "percent_on_the_guest": 7}}}}, "HSE06": {"moments_and_shares": "Hirshfeld's and Voronoi's, in our DFT code", "by_charge": {"+6": {"nearest_atoms_Å": {"N": [1.67, 1.68, 1.72, 1.78]}, "largest_move_of_a_host_atom_Å": 0.47, "the_cell's_moment_μB": 0, "highest_filled_orbital": {"eV": -0.39, "percent_on_the_guest": 0}, "lowest_empty_orbital": {"eV": 1.74, "percent_on_the_guest": 48}}, "+5": {"nearest_atoms_Å": {"N": [1.7, 1.81, 2.02, 2.06, 2.1]}, "largest_move_of_a_host_atom_Å": 2.85, "the_cell's_moment_μB": 1, "moment_on_the_guest_μB": 1.33, "highest_filled_orbital": {"eV": -0.28, "percent_on_the_guest": 1}, "lowest_empty_orbital": {"eV": 1.73, "percent_on_the_guest": 42}}, "+3": {"nearest_atoms_Å": {"N": [2.05, 2.05, 2.08, 2.27, 2.28]}, "largest_move_of_a_host_atom_Å": 0.39, "the_cell's_moment_μB": 3, "moment_on_the_guest_μB": 2.79, "highest_filled_orbital": {"eV": -0.29, "percent_on_the_guest": 4}, "lowest_empty_orbital": {"eV": 2.22, "percent_on_the_guest": 45}}, "+2": {"nearest_atoms_Å": {"N": [2.16, 2.16, 2.18, 2.18]}, "largest_move_of_a_host_atom_Å": 0.27, "the_cell's_moment_μB": 4, "moment_on_the_guest_μB": 3.46, "highest_filled_orbital": {"eV": 0.01, "percent_on_the_guest": 42}, "lowest_empty_orbital": {"eV": 2.76, "percent_on_the_guest": 2}}, "+1": {"nearest_atoms_Å": {"N": [2.07, 2.07, 2.14, 2.2]}, "largest_move_of_a_host_atom_Å": 0.37, "the_cell's_moment_μB": 3, "moment_on_the_guest_μB": 3.02, "highest_filled_orbital": {"eV": 1.57, "percent_on_the_guest": 26}, "lowest_empty_orbital": {"eV": 2.77, "percent_on_the_guest": 1}}}}, "DD-RSH-CAM": {"moments_and_shares": "Hirshfeld's and Voronoi's, in our DFT code", "by_charge": {"+3": {"is_settled": false, "nearest_atoms_Å": {"N": [2.05, 2.06, 2.08, 2.27, 2.28]}, "largest_move_of_a_host_atom_Å": 0.39, "the_cell's_moment_μB": 3, "moment_on_the_guest_μB": 2.87, "highest_filled_orbital": {"eV": -0.31, "percent_on_the_guest": 1}, "lowest_empty_orbital": {"eV": 2.45, "percent_on_the_guest": 40}}, "+2": {"is_settled": false, "nearest_atoms_Å": {"N": [2.17, 2.17, 2.18, 2.19]}, "largest_move_of_a_host_atom_Å": 0.26, "the_cell's_moment_μB": 4, "moment_on_the_guest_μB": 3.54, "highest_filled_orbital": {"eV": -0.2, "percent_on_the_guest": 16}, "lowest_empty_orbital": {"eV": 2.81, "percent_on_the_guest": 1}}}}}, "structure": {"host": {"relaxed_in": "r²SCAN", "relaxed_by": "our DFT code", "cell": {"a": 3.872, "b": 10.262, "c": 10.298}, "sites": [["Ta", "4c", 0, 0.1966, 0.25], ["Ta", "8f", 0, 0.1334, 0.56], ["N", "4c", 0, 0.763, 0.25], ["N", "8f", 0, 0.047, 0.1187], ["N", "8f", 0, 0.3079, 0.0741]], "starting_structure": "a measured one from the Crystallography Open Database"}, "defect_in_r²SCAN": {"supercell_vectors_Å": [[0.0, -10.262, 0.0], [0.0, 0.0, 10.298], [-9.681, -5.131, 0.0]], "the_16_nearest_atoms_from_the_guest_by_charge_Å": {"+6": [["N", 1.55, -0.7, 0.12], ["N", -1.56, -0.69, 0.12], ["N", 0.0, 1.24, 1.25], ["N", 0.0, 0.72, -1.65], ["Ta", 0.0, 2.76, -0.5], ["N", 1.95, 2.01, -0.33], ["Ta", 2.13, 0.96, 1.58], ["N", -1.96, 2.01, -0.32], ["Ta", 2.07, 0.31, -1.91], ["Ta", -2.14, 0.97, 1.58], ["Ta", -2.09, 0.31, -1.9], ["N", 0.0, -3.19, -0.4], ["Ta", -1.97, -2.64, -0.55], ["Ta", 1.97, -2.64, -0.57], ["N", -2.09, -1.57, -2.3], ["N", 2.1, -1.57, -2.3]], "+5": [["N", -1.64, -0.39, -0.35], ["N", 0.04, 0.88, 1.6], ["N", 0.19, -1.67, 1.13], ["N", 0.45, 1.83, -0.8], ["N", 1.98, -0.32, -0.6], ["N", 0.13, -1.27, -2.27], ["Ta", 0.14, 2.77, 1.04], ["Ta", 2.02, 1.16, -1.99], ["Ta", 0.16, -0.6, 3.03], ["Ta", -1.74, -2.41, 1.12], ["Ta", -1.76, -1.81, -2.17], ["Ta", 2.05, -2.44, 1.13], ["Ta", 2.01, -1.91, -2.14], ["Ta", -3.72, 0.02, -0.17], ["N", -1.78, -3.22, -0.72], ["N", -1.76, -1.32, 3.04]], "+3": [["N", 1.62, -0.59, -1.1], ["N", -1.63, -0.58, -1.1], ["N", -0.01, 1.6, -1.32], ["N", 1.61, -0.54, 1.49], ["N", -1.62, -0.54, 1.49], ["N", -0.01, 1.89, 2.01], ["N", 0.0, -2.89, 0.21], ["Ta", 1.95, -2.19, 0.23], ["Ta", -1.95, -2.19, 0.23], ["Ta", 1.98, 1.3, -1.78], ["Ta", -1.99, 1.3, -1.78], ["N", 1.94, 2.39, 0.23], ["N", -1.95, 2.39, 0.24], ["Ta", 0.0, 3.11, 0.26], ["Ta", 1.93, 1.32, 2.17], ["Ta", -1.95, 1.32, 2.18]], "+2": [["N", -1.64, 0.42, 1.31], ["N", -1.65, 0.42, -1.3], ["N", 1.67, 0.42, 1.31], ["N", 1.68, 0.42, -1.31], ["N", 0.01, -2.03, -1.8], ["N", 0.01, -2.03, 1.81], ["N", 0.01, 2.74, 0.0], ["Ta", 1.95, 2.06, 0.0], ["Ta", -1.94, 2.06, 0.0], ["Ta", -1.92, -1.45, -1.98], ["Ta", -1.92, -1.45, 1.98], ["Ta", 1.95, -1.45, -1.98], ["Ta", 1.95, -1.45, 1.98], ["N", -1.92, -2.5, 0.0], ["N", 1.93, -2.5, 0.0], ["Ta", 0.0, -3.22, 0.0]], "+1": [["N", 2.04, 0.1, -0.27], ["N", -2.04, 0.1, -0.26], ["N", 0.01, -2.03, -0.62], ["N", 0.0, 1.98, 0.93], ["N", 0.0, 1.58, -2.21], ["Ta", -1.97, -1.77, -0.91], ["Ta", 1.99, 1.66, 1.08], ["Ta", -1.99, 1.66, 1.09], ["Ta", 1.98, -1.77, -0.92], ["Ta", -1.99, 1.01, -2.16], ["Ta", 1.98, 1.0, -2.17], ["N", -1.94, 0.1, 2.43], ["N", 1.97, 0.1, 2.42], ["N", -1.95, -0.84, -2.74], ["N", 1.96, -0.85, -2.75], ["N", -1.94, 2.8, -0.72]]}}}, "notes": {"on all the methods": ["Charges from +6 to −2 were calculated, in a supercell of 80 atoms whose images lie 10.3 Å apart. There, at one mean-value k-point, away from Γ, VASP relaxed 198 defect structures with PBEsol, and then, with r²SCAN, the best at each charge that the defect held. A relaxation stops, often at its first step in the second functional, once it is predicted to gain under 4 meV more in the first or 8 meV in the second (16 after its first step), and that gain is counted. One that runs out of steps may have up to 50 meV left. The size correction (after Kumagai and Oba) uses a static permittivity of 34 to 57 by axis. Of the structures in PBEsol, 96 began from random places, at charges of +6, +5, +4, +3, +2, +1, 0 and −1, and six of these came to no usable end. Where PBEsol left other forms near the best there, the lowest few were relaxed in r²SCAN too. Last, 24 in PBEsol began from the best structure of a nearby charge. That stage, with its finds carried to nearby charges, lowered the first supercell's own state by 0.11 eV at +3. After all that, one more structure was supplied, since other runs of ours suggested a lower state or a further stable charge. At +5 there was one that we had reached by relaxations, at this charge or others, from a starting structure with the guest in a host atom's place and that atom beside it. That one was relaxed in r²SCAN in the first supercell and, if it was sound there, in the larger one, which decides. That lowered r²SCAN's own state by 0.38 eV at +5. Each form that we had reached so was also tried in PBEsol at any nearby charge where it seemed promising, and only the best were supplied.", "But for what was supplied, only its likeliest places and some random ones were calculated, so a lower one may have been missed.", "A guest that takes a host atom's site, and leaves that atom between the others, can count as this defect too, but the search often misses such forms. The values aren't compared with those of the two as separate defects, which may cost less.", "Only the nearest neighbours are listed, so longer bonds may be left out.", "Every value leaves out spin–orbit coupling, which in r²SCAN hardly changes the host's gap.", "The host was relaxed with its symmetry kept. On a coarser k-mesh that both codes took, VASP's gap with the supercell's PAW files differs from our DFT code's in HSE06 by −0.074 eV (−3.2%), and in DD-RSH-CAM by −0.147 eV (−6.4%). The conduction-band bottom is set by our DFT code's gap, so depths below it from VASP's cells would change by as much against VASP's own.", "DD-RSH-CAM's share of exact exchange comes from the electronic permittivity in r²SCAN, and wasn't made self-consistent. Fitted to the screening in the random-phase approximation on r²SCAN's bands, its inverse range is 1.43 Å⁻¹.", "The search can still miss a lower structure. In 91 settled defects of a random sample, twelve further random starting structures at each charge that they held lowered the least energy at some Fermi level by over 0.1 eV in 11, in r²SCAN's first supercell. The median of those falls was 0.4 eV (17% of the gap), and the largest 1.9 eV. Counting unstable charges too, 27 of 424 states fell by over 0.1 eV. This record's values include no such further random structures.", "At a charge of +3, the stage with random starts replaced the search's earlier state, for a gain of under 0.5 eV. That earlier state didn't go on to any larger supercell or hybrid, where it could be the lower. ", "To scale any error here, 0.1 eV is 4.4% of this crystal's gap in HSE06. The tests and other runs of ours that the methods' notes cite mostly used earlier builds of the programs."], "on r²SCAN": ["Aligned by the mean electrostatic potential, HSE06's valence-band top lies 0.42 eV below r²SCAN's, and its conduction-band bottom 0.26 eV above r²SCAN's, whose gap is 1.58 eV with the supercell's settings. Unless it is said below, a deep level stays put while those edges move, so its depth changes by that edge's shift.", "With r²SCAN, VASP also relaxed the states that are stable or nearly so in a larger supercell, of 160 atoms whose images lie 12.9 Å apart, and corrected them likewise. That changed their energies by −0.12 eV at +6, +0.14 eV at +5, −0.10 eV at +4, −0.03 eV at +3, 0.00 eV at +2 and −0.16 eV at +1. One more state was run in that cell, but at a charge of 0 in a form that isn't r²SCAN's stable one, a carrier that was held in the first cell didn't stay localised there by our test, which can be too strict, so its energy is less sure. The results include those changes, while the structures and the relaxation that follows a capture are the first cell's. Any other charge takes the change of the nearest one that was repeated. Counting from the valence-band top, the first cell alone gave (+5/+3) at 0.56 eV; (+3/+2) at 1.08 eV; (+2/+1) at 2.24 eV; (+1/0) not settled. A still larger cell might move (+6/+5) and (+2/+1) by up to as much again, either way.", "The level (+5/+3) takes more than one electron at once, but there the charge +4 lies 0.04 eV higher, so near that a negative U isn't shown. The level (+1/0) isn't given: a further electron may well be held like the one before it, but this method can't show how deeply. It isn't known whether the defect can turn negative.", "At a charge of +3, with three unpaired electrons and 90% of the atoms' spin on one Cr, it has 5 N at 2.04 to 2.27 Å. At a charge of +5, with one unpaired electron and 77% of the atoms' spin on one Cr, it has 5 N at 1.72 to 2.09 Å, and one Ta atom has moved 2.9 Å away from it. At a charge of +2, with four unpaired electrons and 89% of the atoms' spin on one Cr, it has 4 N at 2.14 to 2.17 Å. At a charge of +6, it has 4 N at 1.70 to 1.80 Å. At a charge of +1, with three unpaired electrons and 87% of the atoms' spin on one Cr, it has 4 N at 2.06 to 2.19 Å.", "At a charge of −2 it or the atoms near it can rearrange, but the best such structure that was found misses being stable by 0.70 eV where it comes nearest: it has 4 N at 2.00 to 2.07 Å.", "By these energies the crystal can't form from N₂ at 1000 K and 1 bar (−1.03 eV for N), so the growth that needs the least of that gas is taken, whether or not it is the best. From its element at 0 K, whatever else that would form, it costs 0.76 eV less.", "At a charge of +3 the defect can capture an electron from the conduction-band bottom, which frees 1.16 eV. The atoms then move, by 3.3 amu^½ Å in mass-weighted distance, and give 0.82 eV to phonons, so the emission peaks at 0.34 eV. Of that relaxation, 0.10 eV is the correction for the cell's size, mostly for the ions' polarisation beyond it. The motion and its forces are only those within the cell. By the forces that set off that motion, the phonons' mean energy is 46 meV, and so the Huang–Rhys factor is 18. That makes the band 0.46 eV wide at half its height in the cold, and 0.54 eV at 300 K. The two states' parabolas cross 0.04 eV up, which is the classical barrier to capture without light. Any error in HSE06's gap passes into these energies. Stiff modes rule the phonons' mean energy, so the Huang–Rhys factor is a lower bound. This isn't the light of a transition within Cr's own d or f shells, which wasn't calculated. By these energies so much of what the capture frees goes to phonons that it would hardly give light, so its peak and width are only for information. In our tests of an earlier version of this method in GaN, emission peaks were 0.15 to 0.9 eV too low, or 4 to 26% of its gap.", "Where Cr has a partly filled d or f shell, its levels are less sure, since r²SCAN misplaces such a shell. That near the valence-band top, and at so high a charge, (+6/+5) may not lie in the gap at all, given the error of the correction for the cell's size. At a charge of +6 the correction for the cell's size is 2.3 eV. It takes the charge as a point, and hasn't been tested here at so high a charge, so what rests on that state is less sure than usual.", "These further numbers aren't settled. By r²SCAN's own states, at +6, +5, +4, +3, +2, +1, 0, −1 and −2, (+1/0) lies 0.15 eV inside the conduction band.", "These numbers aren't settled, and are only for information. With the Fermi level at the valence-band top, the formation energy came out at 1.90 eV or less at a charge of 0. A bound isn't a run's energy, but that of the next charge with a weakly bound carrier added.", "With the Fermi level at the valence-band top, the formation energy is 4.60 eV at a charge of −1. By these runs that charge is never stable, and in a larger cell the defect may not keep it.", "With the Fermi level less than 1.22 eV above the valence-band top its energy is below zero, so it would form until it had pushed the Fermi level back.", "The size correction reaches 2.3 eV in the first supercell, so the energy at a charge of +6 and +5 is less sure. The level (+6/+5) lies inside r²SCAN's own valence band, and would leave the gap if it moved with that edge to HSE06's.", "The chemical potentials rest on energies at 0 K in r²SCAN, by our DFT code, of the elements, the host and any competing phases, each relaxed within its symmetry and searched for lower magnetic states in small cells. Those phases were picked from lists of known and predicted crystals by earlier calculations and learned potentials' estimates, so one may have been missed. Unmeasured cells that seem to be only the host with a little of the guest weren't counted.", "The potentials depend on a compound of which our lists have no measured structure. If it isn't really so stable, the defect would usually cost less.", "At a charge of +5 it has in effect taken one Ta's site in the first supercell, so the atom without a site is the host's."], "on HSE06": ["Our DFT code then relaxed the perfect cell and 13 of the defect's structures in HSE06, on the same lattice. The perfect cell's atoms moved by up to 0.01 Å, which gained 0.03 eV, and the defect's structures were given the same moves beforehand. The valence-band top and the gap of 2.27 eV are HSE06's by our DFT code for the crystal's own cell, whose atoms were relaxed likewise, but on a k-mesh and with its symmetry kept. That hardly changed the gap.", "At each structure's end our DFT code searched for a lower electronic state, with the net spin free. The atoms were held in that search, so it can miss a state that is lower only once they have moved. At a charge of −2 the state that counts is that search's, with opposed moments and no net spin, and lies 0.17 eV below the state with no net spin from which the search began, which is part of its gain on relaxing.", "Last, this hybrid relaxed the defect straight from each supplied structure. At +5 that gave the state that counts, whose gain on relaxing is from there.", "With r²SCAN, VASP also relaxed the states that are stable or nearly so in a larger supercell, of 160 atoms whose images lie 12.9 Å apart, and corrected them likewise. That changed their energies by −0.12 eV at +6, +0.14 eV at +5, −0.10 eV at +4, −0.03 eV at +3, 0.00 eV at +2 and −0.16 eV at +1. One more state was run in that cell, but at a charge of 0 in a form that isn't r²SCAN's stable one, a carrier that was held in the first cell didn't stay localised there by our test, which can be too strict, so its energy is less sure. HSE06 wasn't run in that cell, and its energies at those charges are given the same changes. A still larger cell might move a level by up to as much again, either way. Any other charge takes the change of the nearest one that was repeated.", "As the Fermi level rises through the gap, the defect's charge goes from +6 to +5, then +3, then +2, then +1, then 0. (+6/+5) lies 0.08 eV above the valence-band top and 2.19 eV below the conduction-band bottom. (+5/+3) lies 0.15 eV above the valence-band top and 2.12 eV below the conduction-band bottom. It takes more than one electron at once, but there the charge +4 lies 0.09 eV higher, so near that a negative U isn't shown. (+3/+2) lies 0.86 eV above the valence-band top and 1.41 eV below the conduction-band bottom. (+2/+1) lies 2.26 eV above the valence-band top and 0.01 eV below the conduction-band bottom. (+1/0) isn't settled: at a charge of 0, a further electron may well be held like the one before it, but this method can't show by how much. It isn't known whether the defect can turn negative.", "Counting from the valence-band top, the study from r²SCAN's energies, in the same gap, has (+6/+5) at 0.21 eV; (+5/+3) at 0.47 eV; (+3/+2) at 1.11 eV; (+2/+1) at 2.08 eV; (+1/0) not settled.", "At a charge of +5, with one unpaired electron and 75% of the atoms' spin on one Cr, it has 4 N at 1.70 to 2.06 Å, and one Ta atom has moved 2.9 Å away from it. At a charge of +3, with three unpaired electrons and 91% of the atoms' spin on one Cr, it has 5 N at 2.05 to 2.28 Å. At a charge of +6, it has 4 N at 1.67 to 1.78 Å. At a charge of +2, with four unpaired electrons and 86% of the atoms' spin on one Cr, it has 4 N at 2.17 Å. At a charge of +1, with three unpaired electrons and 86% of the atoms' spin on one Cr, it has 4 N at 2.07 to 2.20 Å.", "The defect's own relaxation in HSE06 gained 0.08 eV at +6, 0.04 eV at +5, 0.02 eV at +4, 0.01 eV at +3, 0.01 eV at +2, 0.02 eV at +1, 0.15 eV at 0, 0.08 eV at −1 and 0.22 eV at −2.", "At a charge of +3 the defect can capture an electron from the conduction-band bottom, which frees 1.41 eV. The atoms then move, by 3.2 amu^½ Å in mass-weighted distance, and give 0.95 eV to phonons, so the emission peaks at 0.46 eV. Of that relaxation, 0.11 eV is the correction for the cell's size, mostly for the ions' polarisation beyond it. The motion and its forces are only those within the cell. By the forces that set off that motion, the phonons' mean energy is 52 meV, and so the Huang–Rhys factor is 18. That makes the band 0.52 eV wide at half its height in the cold, and 0.60 eV at 300 K. The two states' parabolas cross 0.06 eV up, which is the classical barrier to capture without light. Any error in HSE06's gap passes into these energies. Stiff modes rule the phonons' mean energy, so the Huang–Rhys factor is a lower bound. This isn't the light of a transition within Cr's own d or f shells, which wasn't calculated. By these energies so much of what the capture frees goes to phonons that it would hardly give light, so its peak and width are only for information. This hybrid's light, as it's calculated here, wasn't checked against measurement.", "Where Cr has a partly filled d or f shell, its levels are less sure, since its starting structures and spins come mostly from semilocal functionals, and a hybrid too can misplace such a shell. That near the valence-band top, and at so high a charge, (+6/+5) and (+5/+3) may not lie in the gap at all, given the error of the correction for the cell's size. At a charge of +6 the correction for the cell's size is 1.3 eV. It takes the charge as a point, and hasn't been tested here at so high a charge, so what rests on that state is less sure than usual.", "These further numbers aren't settled. By HSE06's own states, at +6, +5, +4, +3, +2, +1, 0, −1 and −2, (+1/0) lies 0.29 eV inside the conduction band. The energy of so spread an electron depends on the cell. At its one k-point, the perfect crystal's lowest empty level lies 0.55 eV above the conduction-band bottom, and the electron gains up to 0.13 eV by exchange with itself.", "At a charge of +5 it has in effect taken one Ta's site in the first supercell, so the atom without a site is the host's."], "on DD-RSH-CAM": ["Our DFT code then relaxed the perfect cell and 13 of the defect's structures in DD-RSH-CAM, on the same lattice. The perfect cell's atoms moved by up to 0.01 Å, which gained 0.04 eV, and the defect's structures were given the same moves beforehand. The valence-band top and the gap of 2.31 eV are DD-RSH-CAM's by our DFT code for the crystal's own cell, whose atoms were relaxed likewise, but on a k-mesh and with its symmetry kept. That widened the gap by 0.01 eV. DD-RSH-CAM's share of exact exchange falls from 100% at short range to 11% at long range, which is the inverse of the crystal's electronic permittivity, and is half way between at 0.3 Å. Where a band edge is made of d levels whose shell isn't full, DD-RSH-CAM's gap can be far too wide: by 1 to 3 eV in the monoxides from MnO to NiO (Liu et al., 2020, J. Phys.: Condens. Matter 32, 015502). In our tests it is 0.7 eV too wide in TiO₂, whose shell is empty, and in LiCoO₂, whose cobalt has no moment, it is 6.5 eV where HSE06 gives 4.2.", "At each structure's end our DFT code searched for a lower electronic state, with the net spin free. The atoms were held in that search, so it can miss a state that is lower only once they have moved. At a charge of 0 it found a state 1.15 eV lower, with a net moment of 2.0 μB, which isn't counted, since a carrier is in a band or a wide orbital there, which gains too much by exchange with itself in so small a cell. At a charge of −2 the state that counts is that search's, with opposed moments and no net spin, and lies 1.08 eV below the state with no net spin from which the search began, which is part of its gain on relaxing.", "Last, this hybrid relaxed the defect straight from each supplied structure. At +5 that gave no clearly lower state that is counted.", "With r²SCAN, VASP also relaxed the states that are stable or nearly so in a larger supercell, of 160 atoms whose images lie 12.9 Å apart, and corrected them likewise. That changed their energies by −0.12 eV at +6, +0.14 eV at +5, −0.10 eV at +4, −0.03 eV at +3, 0.00 eV at +2 and −0.16 eV at +1. One more state was run in that cell, but at a charge of 0 in a form that isn't r²SCAN's stable one, a carrier that was held in the first cell didn't stay localised there by our test, which can be too strict, so its energy is less sure. DD-RSH-CAM wasn't run in that cell, and its energies at those charges are given the same changes. A still larger cell might move a level by up to as much again, either way. Any other charge takes the change of the nearest one that was repeated. But the hybrid's state takes −0.05 eV at +5 instead, which is r²SCAN's change for another of its structures or spins.", "As the Fermi level rises through the gap, the defect's charge seems to go from +3 to +2, then +1, then 0. (+3/+2) lies 0.75 eV above the valence-band top and 1.56 eV below the conduction-band bottom. (+2/+1) isn't settled: at a charge of +1, a further electron may well be held like the one before it, but this method can't show by how much. (+1/0) isn't settled: at a charge of +1, a further electron may well be held like the one before it, but this method can't show by how much. It isn't known whether the defect can turn negative.", "Counting from the valence-band top, the study from r²SCAN's energies, in HSE06's gap of 2.3 eV, has (+6/+5) at 0.21 eV; (+5/+3) at 0.47 eV; (+3/+2) at 1.11 eV; (+2/+1) at 2.08 eV; (+1/0) not settled. That puts (+6/+5) 2.07 eV, (+5/+3) 1.80 eV, (+3/+2) 1.16 eV and (+2/+1) 0.19 eV below HSE06's conduction-band bottom.", "At a charge of +3, with three unpaired electrons and 92% of the atoms' spin on one Cr, it has 5 N at 2.05 to 2.28 Å. At a charge of +2, with four unpaired electrons and 88% of the atoms' spin on one Cr, it has 4 N at 2.18 Å.", "At a charge of +6 it can rearrange, but the best such structure that was found misses being stable by 0.65 eV where it comes nearest: it has 4 N at 1.67 to 1.77 Å.", "In DD-RSH-CAM some of the charge is in a band at a charge of −1, so that state is left out.", "The defect's own relaxation in DD-RSH-CAM gained 0.12 eV at +6, 0.37 eV at +5, 0.02 eV at +4, 0.02 eV at +3, 0.03 eV at +2, 0.05 eV at +1, 0.18 eV at 0 and 1.13 eV at −2.", "At a charge of +3 the defect can capture an electron from the conduction-band bottom, which frees 1.56 eV. The atoms then move, by 3.2 amu^½ Å in mass-weighted distance, and give 1.02 eV to phonons, so the emission peaks at 0.53 eV. Of that relaxation, 0.12 eV is the correction for the cell's size, mostly for the ions' polarisation beyond it. The motion and its forces are only those within the cell. By the forces that set off that motion, the phonons' mean energy is 55 meV, and so the Huang–Rhys factor is 19. That makes the band 0.56 eV wide at half its height in the cold, and 0.63 eV at 300 K. The two states' parabolas cross 0.07 eV up, which is the classical barrier to capture without light. Any error in DD-RSH-CAM's gap passes into these energies. Stiff modes rule the phonons' mean energy, so the Huang–Rhys factor is a lower bound. This isn't the light of a transition within Cr's own d or f shells, which wasn't calculated. By these energies so much of what the capture frees goes to phonons that it would hardly give light, so its peak and width are only for information. This hybrid's light, as it's calculated here, wasn't checked against measurement.", "Where Cr has a partly filled d or f shell, its levels are less sure, since its starting structures and spins come mostly from semilocal functionals, and a hybrid too can misplace such a shell.", "These further numbers aren't settled. States at a charge of +1 and 0 aren't counted, since some of the charge is in a band. If they are counted, then by DD-RSH-CAM's own states, at +6, +5, +4, +3, +2, +1, 0, −1 and −2, (+2/+1) lies 0.04 eV inside the conduction band, and (+1/0) lies 0.42 eV inside the conduction band. The energy of so spread an electron depends on the cell. At its one k-point, the perfect crystal's lowest empty level lies 0.55 eV above the conduction-band bottom, and the electron gains up to 0.19 eV by exchange with itself."]}, "run_times": ["HSE06 single point, with a search for lower states, in our DFT code, 2 runs (80 to 81 atoms): 618 to 1,388 s each on 8 vCPUs (AMD EPYC).", "HSE06 relaxation, with a search for lower states, in our DFT code, 14 runs (80 to 81 atoms): 414 to 5,849 s each on 8 vCPUs (AMD EPYC, Intel Xeon).", "HSE06 band edges of the host in our DFT code (16 atoms): 33 s on 16 vCPUs (AMD EPYC).", "HSE06 relaxation of the host's own cell in our DFT code (16 atoms): 104 s on 8 vCPUs (AMD EPYC).", "HSE06 band edges of the host in our DFT code (16 atoms): 78 s on 8 vCPUs (AMD EPYC).", "DD-RSH-CAM single point, with a search for lower states, in our DFT code, 2 runs (80 to 81 atoms): 937 to 1,890 s each on 8 vCPUs (AMD EPYC).", "DD-RSH-CAM relaxation, with a search for lower states, in our DFT code, 14 runs (80 to 81 atoms): 778 to 18,693 s each on 8 vCPUs (AMD EPYC, Intel Xeon).", "DD-RSH-CAM band edges of the host in our DFT code (16 atoms): 43 s on 16 vCPUs (AMD EPYC).", "DD-RSH-CAM relaxation of the host's own cell in our DFT code (16 atoms): 138 s on 8 vCPUs (AMD EPYC).", "DD-RSH-CAM band edges of the host in our DFT code (16 atoms): 245 s on 8 vCPUs (Intel Xeon).", "HSE06 relaxation, with a search for lower states, in our DFT code (81 atoms): 33 s on one H100.", "DD-RSH-CAM relaxation, with a search for lower states, in our DFT code (81 atoms): 58 s on one H100.", "HSE06 single point of a reference in our DFT code (2 atoms): 151 s on 8 vCPUs (Intel Xeon).", "r²SCAN single point, with a search for lower states, in our DFT code, 6 runs (80 to 81 atoms): 58 to 659 s each on 8 vCPUs (AMD EPYC, AMD EPYC 9755, Intel Xeon).", "r²SCAN single point of a reference in our DFT code (2 atoms): 21 s on 8 vCPUs (Intel Xeon).", "G₀W₀ of the host in our DFT code (16 atoms): 69 s on 16 vCPUs (Intel Xeon).", "G₀W₀ of a doped supercell in our DFT code (81 atoms): 216 s on 16 vCPUs (AMD EPYC 9755)."]}